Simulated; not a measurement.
{"formula": "TiTe2", "space_group": "P-3m1", "property": "vacancy", "of": {"defect": "Ti vacancy", "charge": 0}, "method": {"name": "r²SCAN+rVV10 supercell, relaxed in a fixed cell", "program": "dft", "known_error": "In 25 pure metals the vacancy's energy was 0.3 eV from the measured one on average and up to 1.1 eV off; no alloy or metallic compound was checked, and of magnetic compounds only two oxides, whose O vacancies were 0.3 and 0.9 eV too high."}, "notes": ["It is in a supercell of 54 atoms that repeats every 11.3 Å.", "In the compound the chemical potential of Ti is at most its element's, and wherever it is lower, the vacancy costs less by as much.", "The values leave out spin–orbit coupling."], "caution": "The crystal's structure or ground state is in some doubt; see the notes after the results.", "values": {"formation_energy_with_its_atom_put_in_its_element_eV": 3.95, "the_same_with_no_atom_moved_eV": 4.13, "element_as": "ω-Ti (space group P6/mmm, lower in r²SCAN+rVV10 than its usual form)", "change_of_net_moment_muB": 0.0}, "structure": {"cell": {"a": 3.78, "c": 6.622}, "sites": [["Ti", "1a", 0, 0, 0], ["Te", "2d", "1/3", "2/3", 0.2564]], "relaxed_in": "r²SCAN+rVV10", "starting_structure": "a measured one from the Crystallography Open Database"}, "ground_state": {"method": "r²SCAN+rVV10", "program": "dft", "energy_above_hull_meV_per_atom": 0, "magnetic_order": "none"}, "notes_on_the_results": {"notes": ["Relaxing moves the nearest atoms: 6 Te by 0.07 Å inwards on average.", "A learned potential (PET-OMat) gave DFT its first guess. It also pushed the atoms around this vacancy to look for other minima, and the lowest that it reached in that way led DFT to a higher form. Also relaxed: the same site from a pushed guess, 0.08 eV higher (its largest move is Te's 0.63 Å and its tightest new contact is Te–Te at 2.89 Å).", "The remaining notes are on the crystal's structure and ground state.", "Only estimates put some other structures of this formula higher, so one may still be lower. They rest on stored DFT results in the DFT code's r²SCAN, shifted by a fit to the scale of the DFT code's r²SCAN+rVV10. Only the shift depends on structures that a learned potential relaxed."]}, "run_times": {"this_property": ["The learned potential PET-OMat, relaxations of a supercell with a vacancy (53 atoms, 1 defect position): 26 s on 16 vCPUs (Intel Xeon).", "r²SCAN+rVV10 relaxation in a fixed cell, 3 runs (18 k-points): from 2.3 min (54 atoms, 3 steps) to 11 min (53 atoms, 5 steps) on 16 vCPUs (AMD EPYC), summing to 19 min.", "r²SCAN+rVV10 single point, 7 runs (53 atoms): from 44 s (18 k-points) to 11 min (18 k-points, spin-polarised) on 16 vCPUs (AMD EPYC), summing to 42 min.", "r²SCAN+rVV10 single point, 2 runs (3 atoms): 4 s (324 k-points) and 12 s (2,250 k-points) on 4 vCPUs (AMD EPYC).", "Together these used 17 vCPU-hours.", "Its runs, timed or not, include those on the perfect crystal, but not any shared ones behind its element's energy."]}}